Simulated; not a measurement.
{"formula": "NaCuGa2Se4", "space_group": "I-4", "property": "Bader charges", "method": {"name": "r²SCAN, with Bader's analysis of the density", "program": "our DFT code", "known_error": "In our tests on over 100 crystals, our DFT code's and VASP's mean charges of an element differed by 0.01 e in the median, and by about 0.3 e at most, in perchlorates, where our DFT code's match a calculation with all the electrons."}, "notes": ["A Bader charge is not an oxidation state: in a salt it's usually smaller, and in an alloy it also counts how the atoms share the space.", "Our own script averages the atoms' charges, and gives any maximum of the density on a bond between two like atoms of a non-metal or metalloid to those atoms.", "The remaining notes are on the crystal's structure and ground state.", "r²SCAN puts Cu's and Ag's filled d levels too high, so such a compound's gap is typically 0.6 to 1.1 eV too narrow, and can close."], "values": {"mean_charges_e": {"Na": 0.83, "Cu": 0.45, "Ga": 1.08, "Se": -0.86}, "mean_basin_volumes_Å3": {"Na": 9.6, "Cu": 16.6, "Ga": 15.1, "Se": 34.2}}, "structure": {"cell": {"a": 5.947, "c": 10.941}, "sites": [["Na", "2a", 0, 0, 0], ["Cu", "2c", 0, 0.5, 0.25], ["Ga", "2b", 0, 0, 0.5], ["Ga", "2d", 0, 0.5, 0.75], ["Se", "8g", 0.2253, 0.2286, 0.6353]], "relaxed_in": "r²SCAN", "starting_structure": "a calculated one from the Open Quantum Materials Database"}, "ground_state": {"method": "r²SCAN", "program": "our DFT code", "energy_above_hull_meV_per_atom": 54, "magnetic_order": "none"}, "run_times": {"this_property": ["Our DFT code, r²SCAN single point with Bader charges (8 atoms, 200 k-points): 11 s on 4 vCPUs (AMD EPYC)."]}}